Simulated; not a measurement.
{"formula": "BiF4", "space_group": "I4/mmm", "property": "refractive index and optical absorption", "method": {"name": "r²SCAN+rVV10 by independent particles, moved to HSE06's gap, without excitons, local fields, phonons or spin–orbit coupling", "program": "dft", "known_error": "In our tests on 54 crystals with direct gaps over 1.2 eV, it missed the refractive index measured below the gap by 3% on average, while Abbe numbers were about a quarter too high, and absorption near the edge was often only half the measured."}, "notes": ["Local fields would lower the index and the absorption most for light polarised perpendicular to its layers. In our tests on four layered semiconductors, that index less the one within the layers was 0.2 to 0.6 too high, so a large birefringence may be half the real one, and a small one many times too small or of the wrong sign. If p, d or f levels of Bi form a band edge, spin–orbit coupling mixes them, which can brighten a weak or forbidden transition, though not one that parity forbids.", "The onsets share the error of HSE06's gap. In our tests on 150 semiconductors to which it gave 1 to 4 eV, HSE06 missed the measured gap by 0.3 eV on average, and was up to about 1 eV too narrow in ionic ones.", "Coordinates of k are in the reciprocal axes of the conventional cell.", "The remaining notes are on the crystal's structure and ground state.", "The gap of a halide in r²SCAN+rVV10 is typically 25 to 35% too narrow, by our tests."], "caution": "Some of these results are doubtful; see the notes after them.", "structure": {"cell": {"a": 5.336, "c": 10.536}, "sites": [["Bi", "2a", 0, 0, 0], ["Bi", "2b", 0, 0, 0.5], ["F", "16m", 0.2327, 0.2327, 0.1143]], "relaxed_in": "r²SCAN+rVV10", "starting_structure": "a calculated one from the Materials Project"}, "values": {"refractive_index_at_long_wavelengths": 1.8, "electronic_permittivity": 3.24, "refractive_index_at_589_nm": 1.93, "refractive_index_at_589_nm_by_polarisation": {"across c": 2.03, "along c": 1.74}, "birefringence_at_long_wavelengths": 0.17, "birefringence_at_589_nm": 0.292, "abbe_number": null, "onset_of_direct_absorption_at_1_per_μm_eV": 2.8, "onset_above_band_gap_eV": 0.44, "onset_of_direct_absorption_at_10_per_μm_eV": 2.83, "direct_absorption_at_589_nm_per_μm": 0, "efficiency_of_an_ideal_solar_cell_0.5_μm_thick_by_direct_absorption_percent": 5.8}, "ground_state": {"method": "r²SCAN+rVV10", "program": "dft", "energy_above_hull_meV_per_atom": 110, "magnetic_order": "none"}, "notes_on_the_results": {"notes": ["Every transition is moved up by 0.93 eV, which makes the least direct gap 2.80 eV, as in HSE06. The band gap in HSE06 is 2.36 eV, and without phonons nothing is absorbed between the two.", "The transition across r²SCAN+rVV10's least direct gap, at the zone-boundary point k = (0.5, 0.5, 0.5), is forbidden or nearly so: its Kane energy 2|p|²/m is under 0.01 eV. No transition at that point up to 3.0 eV higher has a mean Kane energy of 1 eV. But absorption is strong just above that gap, so the transition across the least direct gap doesn't describe the edge.", "The polarisations' onsets lie close together: their spread, from where one reaches 1 per μm to where all do, is 0.01 eV.", "Up to 10 eV, the mean ε₂, smoothed by 0.1 eV, has peaks of 4.4 at 3.0 eV, 1.4 at 4.5 eV, 7.4 at 7.4 eV and 2.6 at 8.2 eV.", "The mean index rises by 0.2194 from 656 to 486 nm, for an Abbe number of 4.3, which doesn't count, since with phonons the crystal would absorb some of that light across its indirect gap.", "Sunlight (AM1.5G) offers 8.0 mA/cm² above the band gap of 2.36 eV, of which a film 500 nm thick on a mirror, with no reflection at its front, absorbs 3.1 by direct transitions. With only the radiative loss of a perfect absorber with that gap, a film's efficiency would be 5.8%. With so indirect a gap a real film also absorbs with a phonon's help, as silicon does, and could be far more efficient.", "The remaining notes are on the crystal's structure and ground state.", "Another structure of this formula, one from Alexandria in space group I4_1/amd, lies 46 meV per atom below the crystal."]}, "run_times": {"this_property": ["HSE06 single point with band energies (10 atoms, 5×5×5 k-mesh, bands at 5 k-points): 22 s on 16 vCPUs (AMD EPYC).", "r²SCAN+rVV10 single point with independent-particle optics (10 atoms, 147 k-points, 75 bands, k·p interpolation between the k-points): 21 s on 4 vCPUs (AMD EPYC).", "r²SCAN+rVV10 single point with independent-particle optics (10 atoms, 147 k-points, 1 k-point for the optics, 16 empty bands): 11 s on 4 vCPUs (AMD EPYC).", "Together these used 8.0 vCPU-minutes."]}}